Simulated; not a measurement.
{"series": "On amorphous HfF₄, Al(CH₃)₂L hands one L to one Hf atom, and leaves with one of the surface's halogen atoms", "what_changes": "the ligand L", "about": "These values are gathered from the members' own records, and the series may have further members that aren't given here. A pair of members is compared in the methods that have both. The methods disagree on it if two put it in opposite orders, each by more than any stated margin, and it's otherwise too close to tell if one is within that margin. Signs are counted likewise. A percentage is null where the mean size is within the margin. Agreement between methods doesn't show that they're right.", "quantities": [{"quantity": "the largest rise on the whole way from the reactants to the products, any desorption included, in eV", "methods_and_checks": ["A model of a step in thermal atomic layer etching. Materials and reagents are varied systematically, so this pair needn't be a known or workable etch. A star marks what is bound to the surface. Each gas is the one written molecule, though some would condense or form dimers, as those of Al and Ga do strongly. Plane-wave PAW DFT on slabs in the DFT code, with no zero-point terms. A learned potential proposed the structures, r²SCAN+rVV10 converged them, and any other method is a single point on those. This sort missed our check against the temperatures at which chlorosilanes begin to exchange Cl for F on fluoride powders, which tests only an order. Over 14 cases, the path's highest point over the free reagent in r²SCAN+rVV10 put 16 of 22 like pairs (73%) in the measured order, where the mark was 75% and chance gives 50%. No other reagent or sort of surface was tested. Si(CH₃)₄, which doesn't react, lay above SiCl₄ on 5 of the 5 fluorides that have both values, where the mark was 5 of 6. No single step's measured barrier was found. RPBE has no dispersion term, so can put a state that dispersion binds, as it does a large adsorbed molecule, far too high. The methods' agreement is therefore also counted without it. A search with twice the effort and another seed led DFT to a highest saddle or a product over 0.1 eV lower in 8 of 28 repeated cases (by up to 1.19 eV), and to another sort of outcome in 3. On bare oxides alone, it found a lower one in 4 of 7. "], "members": [{"member": "CH₃", "note": "F* + Al(CH₃)₃ → CH₃* + AlF(CH₃)₂. Al goes to a terminal F of the same Hf atom. The Al–F bond is already made at the path's start, and its forming may have a barrier. In r²SCAN+rVV10 this path's own products lie 1.7 eV above the saddle. In r²SCAN+rVV10 it is the leaving molecule's desorption (with any later settling of the surface), after the exchange, from the most strongly bound state that a separate search found, into which no path was calculated. Along the path alone it's 1.85 eV. Its own record lists a doubt.", "r²SCAN+rVV10": 1.97, "HSE06-D3(BJ)": 1.79, "rev-vdW-DF2": 1.56, "RPBE": 0.64, "ωB97M-V": 1.96}, {"member": "Cl", "note": "F* + AlCl(CH₃)₂ → Cl* + AlF(CH₃)₂. Al goes to a terminal F of the same Hf atom. In r²SCAN+rVV10 it is the leaving molecule's desorption (with any later settling of the surface), after the exchange, from the most strongly bound state that was found, into which no path was calculated. Along the path alone it's 1.81 eV. No saddle was found on its path. Its own record lists a doubt.", "r²SCAN+rVV10": 2.03, "HSE06-D3(BJ)": 1.88, "rev-vdW-DF2": 1.61, "RPBE": 0.8, "ωB97M-V": 2.01}, {"member": "H", "note": "F* + AlH(CH₃)₂ → H* + AlF(CH₃)₂. Al goes to a terminal F of the same Hf atom. In r²SCAN+rVV10 this path's own products lie 1.2 eV above the saddle. In r²SCAN+rVV10 another proposed path, which wasn't followed, has a saddle 0.5 eV lower. Its path ends far above the lowest product."}], "agreement": {"margin": 0.03, "all methods but RPBE": {"on_each_member's_sign": {"agree": 2, "disagree": 0}, "on_each_pair's_order": {"agree": 1, "disagree": 0}}, "all methods": {"on_each_member's_sign": {"agree": 2, "disagree": 0}, "on_each_pair's_order": {"agree": 1, "disagree": 0}}, "HSE06-D3(BJ) against r²SCAN+rVV10": {"on_each_member's_sign": {"agree": 2, "disagree": 0}, "on_each_pair's_order": {"agree": 1, "disagree": 0}, "mean_difference": -0.165, "mean_absolute_difference_as_percent_of_the_mean_size": 8.2, "mean_absolute_difference_in_changes_between_members_as_percent_of_their_mean_size": 50.0}, "rev-vdW-DF2 against r²SCAN+rVV10": {"on_each_member's_sign": {"agree": 2, "disagree": 0}, "on_each_pair's_order": {"agree": 1, "disagree": 0}, "mean_difference": -0.415, "mean_absolute_difference_as_percent_of_the_mean_size": 20.7, "mean_absolute_difference_in_changes_between_members_as_percent_of_their_mean_size": 16.7}, "ωB97M-V against r²SCAN+rVV10": {"on_each_member's_sign": {"agree": 2, "disagree": 0}, "on_each_pair's_order": {"agree": 1, "disagree": 0}, "mean_difference": -0.015, "mean_absolute_difference_as_percent_of_the_mean_size": 0.8, "mean_absolute_difference_in_changes_between_members_as_percent_of_their_mean_size": 16.7}, "RPBE against r²SCAN+rVV10": {"on_each_member's_sign": {"agree": 2, "disagree": 0}, "on_each_pair's_order": {"agree": 1, "disagree": 0}, "mean_difference": -1.28, "mean_absolute_difference_as_percent_of_the_mean_size": 64.0, "mean_absolute_difference_in_changes_between_members_as_percent_of_their_mean_size": 166.7}}}, {"quantity": "the adsorption energy, in eV", "methods_and_checks": ["A model of a step in thermal atomic layer etching. Materials and reagents are varied systematically, so this pair needn't be a known or workable etch. A star marks what is bound to the surface. Each gas is the one written molecule, though some would condense or form dimers, as those of Al and Ga do strongly. Plane-wave PAW DFT on slabs in the DFT code, with no zero-point terms. A learned potential proposed the structures, r²SCAN+rVV10 converged them, and any other method is a single point on those. This sort missed our check against the temperatures at which chlorosilanes begin to exchange Cl for F on fluoride powders, which tests only an order. Over 14 cases, the path's highest point over the free reagent in r²SCAN+rVV10 put 16 of 22 like pairs (73%) in the measured order, where the mark was 75% and chance gives 50%. No other reagent or sort of surface was tested. Si(CH₃)₄, which doesn't react, lay above SiCl₄ on 5 of the 5 fluorides that have both values, where the mark was 5 of 6. No single step's measured barrier was found. RPBE has no dispersion term, so can put a state that dispersion binds, as it does a large adsorbed molecule, far too high. The methods' agreement is therefore also counted without it. A search with twice the effort and another seed led DFT to a highest saddle or a product over 0.1 eV lower in 8 of 28 repeated cases (by up to 1.19 eV), and to another sort of outcome in 3. On bare oxides alone, it found a lower one in 4 of 7. "], "members": [{"member": "CH₃", "note": "F* + Al(CH₃)₃ → CH₃* + AlF(CH₃)₂. The gas is bound as an adduct, by its Al to the surface's F. Its own record lists a doubt.", "r²SCAN+rVV10": -1.49, "HSE06-D3(BJ)": -1.44, "rev-vdW-DF2": -1.19, "RPBE": -0.32, "ωB97M-V": -1.44}, {"member": "H", "note": "F* + AlH(CH₃)₂ → H* + AlF(CH₃)₂. The gas is bound as an adduct, by its Al to the surface's F. Its own record lists a doubt.", "r²SCAN+rVV10": -1.86, "HSE06-D3(BJ)": -1.88, "rev-vdW-DF2": -1.67, "RPBE": -1.1, "ωB97M-V": -1.8}], "agreement": {"margin": 0.03, "all methods but RPBE": {"on_each_member's_sign": {"agree": 2, "disagree": 0}, "on_each_pair's_order": {"agree": 1, "disagree": 0}}, "all methods": {"on_each_member's_sign": {"agree": 2, "disagree": 0}, "on_each_pair's_order": {"agree": 1, "disagree": 0}}, "HSE06-D3(BJ) against r²SCAN+rVV10": {"on_each_member's_sign": {"agree": 2, "disagree": 0}, "on_each_pair's_order": {"agree": 1, "disagree": 0}, "mean_difference": 0.015, "mean_absolute_difference_as_percent_of_the_mean_size": 2.1, "mean_absolute_difference_in_changes_between_members_as_percent_of_their_mean_size": 18.9}, "rev-vdW-DF2 against r²SCAN+rVV10": {"on_each_member's_sign": {"agree": 2, "disagree": 0}, "on_each_pair's_order": {"agree": 1, "disagree": 0}, "mean_difference": 0.245, "mean_absolute_difference_as_percent_of_the_mean_size": 14.6, "mean_absolute_difference_in_changes_between_members_as_percent_of_their_mean_size": 29.7}, "ωB97M-V against r²SCAN+rVV10": {"on_each_member's_sign": {"agree": 2, "disagree": 0}, "on_each_pair's_order": {"agree": 1, "disagree": 0}, "mean_difference": 0.055, "mean_absolute_difference_as_percent_of_the_mean_size": 3.3, "mean_absolute_difference_in_changes_between_members_as_percent_of_their_mean_size": 2.7}, "RPBE against r²SCAN+rVV10": {"on_each_member's_sign": {"agree": 2, "disagree": 0}, "on_each_pair's_order": {"agree": 1, "disagree": 0}, "mean_difference": 0.965, "mean_absolute_difference_as_percent_of_the_mean_size": 57.6, "mean_absolute_difference_in_changes_between_members_as_percent_of_their_mean_size": 110.8}}}, {"quantity": "the reaction energy, in eV", "methods_and_checks": ["A model of a step in thermal atomic layer etching. Materials and reagents are varied systematically, so this pair needn't be a known or workable etch. A star marks what is bound to the surface. Each gas is the one written molecule, though some would condense or form dimers, as those of Al and Ga do strongly. Plane-wave PAW DFT on slabs in the DFT code, with no zero-point terms. A learned potential proposed the structures, r²SCAN+rVV10 converged them, and any other method is a single point on those. This sort missed our check against the temperatures at which chlorosilanes begin to exchange Cl for F on fluoride powders, which tests only an order. Over 14 cases, the path's highest point over the free reagent in r²SCAN+rVV10 put 16 of 22 like pairs (73%) in the measured order, where the mark was 75% and chance gives 50%. No other reagent or sort of surface was tested. Si(CH₃)₄, which doesn't react, lay above SiCl₄ on 5 of the 5 fluorides that have both values, where the mark was 5 of 6. No single step's measured barrier was found. RPBE has no dispersion term, so can put a state that dispersion binds, as it does a large adsorbed molecule, far too high. The methods' agreement is therefore also counted without it. A search with twice the effort and another seed led DFT to a highest saddle or a product over 0.1 eV lower in 8 of 28 repeated cases (by up to 1.19 eV), and to another sort of outcome in 3. On bare oxides alone, it found a lower one in 4 of 7. "], "members": [{"member": "CH₃", "note": "F* + Al(CH₃)₃ → CH₃* + AlF(CH₃)₂. Its own record lists a doubt.", "r²SCAN+rVV10": 0.22, "HSE06-D3(BJ)": 0.15, "rev-vdW-DF2": 0.16, "RPBE": 0.15, "ωB97M-V": 0.19}, {"member": "Cl", "note": "F* + AlCl(CH₃)₂ → Cl* + AlF(CH₃)₂. Its own record lists a doubt.", "r²SCAN+rVV10": -0.03, "HSE06-D3(BJ)": -0.04, "rev-vdW-DF2": -0.03, "RPBE": 0.12, "ωB97M-V": -0.04}, {"member": "H", "note": "F* + AlH(CH₃)₂ → H* + AlF(CH₃)₂. The surface after is in the lowest form that was found with the ligand on that atom, and not the path's own. In that form, 1 H lies under the surface, and no way there was calculated. So that state's energy isn't that of binding on top. Its own record lists a doubt.", "r²SCAN+rVV10": 0.03, "rev-vdW-DF2": -0.08, "RPBE": -0.24, "HSE06-D3(BJ)": -0.09, "ωB97M-V": 0.04}], "agreement": {"margin": 0.03, "all methods but RPBE": {"on_each_member's_sign": {"agree": 1, "disagree": 1, "too_close_to_tell": 1}, "on_each_pair's_order": {"agree": 2, "disagree": 1}}, "all methods": {"on_each_member's_sign": {"agree": 1, "disagree": 2}, "on_each_pair's_order": {"agree": 1, "disagree": 1, "too_close_to_tell": 1}}, "HSE06-D3(BJ) against r²SCAN+rVV10": {"on_each_member's_sign": {"agree": 1, "disagree": 0, "too_close_to_tell": 2}, "on_each_pair's_order": {"agree": 2, "disagree": 1}, "mean_difference": -0.0667, "mean_absolute_difference_as_percent_of_the_mean_size": 71.4, "mean_absolute_difference_in_changes_between_members_as_percent_of_their_mean_size": 44.0}, "rev-vdW-DF2 against r²SCAN+rVV10": {"on_each_member's_sign": {"agree": 1, "disagree": 0, "too_close_to_tell": 2}, "on_each_pair's_order": {"agree": 2, "disagree": 1}, "mean_difference": -0.0567, "mean_absolute_difference_as_percent_of_the_mean_size": 60.7, "mean_absolute_difference_in_changes_between_members_as_percent_of_their_mean_size": 44.0}, "ωB97M-V against r²SCAN+rVV10": {"on_each_member's_sign": {"agree": 1, "disagree": 0, "too_close_to_tell": 2}, "on_each_pair's_order": {"agree": 3, "disagree": 0}, "mean_difference": -0.01, "mean_absolute_difference_as_percent_of_the_mean_size": 17.9, "mean_absolute_difference_in_changes_between_members_as_percent_of_their_mean_size": 16.0}, "RPBE against r²SCAN+rVV10": {"on_each_member's_sign": {"agree": 1, "disagree": 0, "too_close_to_tell": 2}, "on_each_pair's_order": {"agree": 1, "disagree": 1, "too_close_to_tell": 1}, "mean_difference": -0.0633, "mean_absolute_difference_as_percent_of_the_mean_size": 175.0, "mean_absolute_difference_in_changes_between_members_as_percent_of_their_mean_size": 168.0}}}]}